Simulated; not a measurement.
{"formula": "Cu3Sn", "space_group": "Cmcm", "property": "relaxed structure and ground state", "method": {"name": "BLYP", "program": "dft", "in_general": "The crystal is relaxed with density functional theory in a plane-wave PAW code, using BLYP, a GGA functional, with spin. DFT starts from a learned potential's guess (PET-MAD or PET-OMat) where that lies near the starting structure, and from the starting structure too where the guess goes far. A few collinear magnetic orders are tried wherever a moment survives, and the relaxation keeps the starting symmetry unless such an order lowers it. All this is at 0 K, for perfectly ordered crystals, without zero-point energy, spin–orbit coupling, a Hubbard U or long-range dispersion forces."}, "structure": {"cell": {"a": 5.661, "b": 52.509, "c": 4.302}, "sites": [["Cu", "4c", 0, 0.0271, 0.25], ["Cu", "4c", 0, 0.1255, 0.25], ["Cu", "4c", 0, 0.226, 0.25], ["Cu", "4c", 0, 0.3262, 0.25], ["Cu", "4c", 0, 0.4268, 0.25], ["Cu", "8g", 0.2405, 0.9849, 0.25], ["Cu", "8g", 0.2401, 0.5847, 0.25], ["Cu", "8g", 0.2439, 0.6851, 0.25], ["Cu", "8g", 0.2434, 0.7852, 0.25], ["Cu", "8g", 0.2449, 0.8855, 0.25], ["Sn", "4c", 0, 0.5352, 0.25], ["Sn", "4c", 0, 0.636, 0.25], ["Sn", "4c", 0, 0.736, 0.25], ["Sn", "4c", 0, 0.8363, 0.25], ["Sn", "4c", 0, 0.9354, 0.25]], "relaxed_in": "BLYP", "starting_structure": "a measured one from the Crystallography Open Database", "before_relaxation": {"space_group": "Cmcm", "cell": {"a": 5.52, "b": 47.79, "c": 4.333}, "sites": [["Cu", "4c", 0, 0.0309, 0.25], ["Cu", "4c", 0, 0.1304, 0.25], ["Cu", "4c", 0, 0.2308, 0.25], ["Cu", "4c", 0, 0.3308, 0.25], ["Cu", "4c", 0, 0.4314, 0.25], ["Cu", "8g", 0.2385, 0.984, 0.25], ["Cu", "8g", 0.2466, 0.5841, 0.25], ["Cu", "8g", 0.2474, 0.6843, 0.25], ["Cu", "8g", 0.248, 0.784, 0.25], ["Cu", "8g", 0.2489, 0.8838, 0.25], ["Sn", "4c", 0, 0.5338, 0.25], ["Sn", "4c", 0, 0.6338, 0.25], ["Sn", "4c", 0, 0.7339, 0.25], ["Sn", "4c", 0, 0.8337, 0.25], ["Sn", "4c", 0, 0.9332, 0.25]]}}, "values": {"volume_Å3_per_atom": 15.98, "density_g_per_cm3": 8.03, "formation_energy_eV_per_atom": 0.11, "band_gap_eV": 0.0, "magnetic_order": "none"}, "measured": ["Measured at 293 K: a = 5.520 Å, b = 47.790 Å and c = 4.333 Å (Müller and Lidin, Acta Crystallographica B, 2014; COD 2310774). The relaxed volume is 11.9% larger. In the measured cell, the relaxed fractional coordinates put every atom within 0.24 Å of its measured place."], "notes_on_the_results": {"notes": ["Relaxed Cu₃Sn: space group Cmcm, 40 atoms in the primitive cell, 15.98 Å³ per atom, 8.03 g/cm³", "Neighbours: Cu1 and Cu5 have 8 Cu (6 at 2.60 to 2.62 and 2 at 3.37 to 3.38 Å) and 4 Sn at 2.86 to 2.93 Å. Cu2, Cu3 and Cu4 have 6 Cu at 2.59 to 2.62 Å and 4 Sn at 2.88 to 2.94 Å. Cu6 and Cu7 have 8 Cu (7 at 2.60 to 2.94 and 1 at 3.37 to 3.38 Å) and 4 Sn at 2.81 to 3.02 Å. Cu8, Cu9 and Cu10 have 7 Cu at 2.59 to 2.91 Å and 4 Sn at 2.82 to 3.01 Å. Sn1, Sn2, Sn3, Sn4 and Sn5 have 12 Cu at 2.81 to 3.02 Å [distorted anticuboctahedron]. The shortest Sn–Sn distance is 3.84 Å.", "Formation energy: 0.110 eV per atom, from fcc Cu (space group Fm-3m) and grey Sn (space group Fd-3m).", "Magnetism: no moments. No lower state came from starting with parallel or opposed spins.", "Band gap (BLYP): none, so it is a metal. The density of states at the Fermi level, averaged over about 0.1 eV, is 0.29 per eV per atom."]}, "run_times": {"this_calculation": ["The learned potential PET-MAD, first guess at the structure, which DFT may not use (40 atoms): 15 s on 4 vCPUs (Intel Xeon).", "BLYP single point, 2 runs (40 atoms): 37 s (56 k-points, light settings) and 87 s (30 k-points, spin-polarised) on 4 vCPUs (AMD EPYC).", "BLYP single point, 14 runs: from 24 s (40 atoms, 56 k-points, spin-polarised, light settings) to 1.7 min (80 atoms, 48 k-points, spin-polarised, light settings) on 16 vCPUs, summing to 11 min.", "BLYP relaxation, 3 runs (40 atoms): from 45 s (70 k-points, 2 steps) to 2.3 min (70 k-points, 12 steps) on 16 vCPUs, summing to 4.7 min.", "BLYP single point with band energies (40 atoms, 70 k-points, bands at 95 k-points): 87 s on 16 vCPUs (AMD EPYC).", "Together these used 4.7 vCPU-hours."]}}